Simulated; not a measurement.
{"formula": "Mn4Co5Zn", "space_group": "P4/mmm", "property": "electric field gradients and quadrupole couplings", "method": {"name": "r²SCAN", "program": "dft", "known_error": "In our tests on 74 crystals, none a known magnet or with a U, 83 quadrupole couplings lay typically 10% from the measured ones, but small ones can be far off, and in four salts with nearly degenerate d orbitals Fe's Mössbauer splittings were mostly 1.6 to 3 times too large."}, "notes": ["The gradients are for atoms at rest. Vzz is the tensor's principal value of largest size. A coupling is the size of eQVzz/h, for the isotope's tabulated quadrupole moment Q (Stone, IAEA, INDC(NDS)-0833, 2021). A site's number counts its element's sites in the structure's order.", "The gradients are those of the magnetic state, whose order, uneven filling of the orbitals or slight distortion can give a site a gradient or an asymmetry that the structure's symmetry forbids. Where it makes a site's atoms differ, the largest is given. An NQR line leaves out the hyperfine field of that order, which would split it.", "The remaining notes are on the crystal's structure and ground state.", "r²SCAN puts the magnetic metals Cr, Fe and Co too low in energy beside many of their compounds, so one that has been made can seem unstable, most of all where that element is among its competing phases.", "r²SCAN can give a metal moments that are too large, or that the real one lacks, and can choose the wrong order.", "r²SCAN's large moments on Mn made several metals' volumes over 5% too large in our tests."], "caution": "Some of these results are doubtful; see the notes after them.", "values": {"sites": {"Mn1": {"Vzz_1e21_V_per_m2": 0.02}, "Mn2": {"Vzz_1e21_V_per_m2": 0.35, "asymmetry": 0.0, "isotope": "55Mn", "quadrupole_coupling_size_MHz": 2.77, "highest_NQR_line_MHz": 0.832}, "Co1": {"Vzz_1e21_V_per_m2": -0.23, "asymmetry": 0.0, "Vzz_axis": "along c", "isotope": "59Co", "quadrupole_coupling_size_MHz": 2.32, "highest_NQR_line_MHz": 0.498}, "Co2": {"Vzz_1e21_V_per_m2": -0.24, "asymmetry": 0.0, "Vzz_axis": "along c", "isotope": "59Co", "quadrupole_coupling_size_MHz": 2.45, "highest_NQR_line_MHz": 0.525}, "Co3": {"Vzz_1e21_V_per_m2": 3.16, "asymmetry": 0.0, "Vzz_axis": "along c", "isotope": "59Co", "quadrupole_coupling_size_MHz": 32.1, "highest_NQR_line_MHz": 6.88}, "Zn": {"Vzz_1e21_V_per_m2": -1.5, "asymmetry": 0.0, "isotope": "67Zn", "quadrupole_coupling_size_MHz": 4.42, "highest_NQR_line_MHz": 1.33}}}, "structure": {"cell": {"a": 2.859, "c": 14.074}, "sites": [["Mn", "2g", 0, 0, 0.1002], ["Mn", "2g", 0, 0, 0.3006], ["Co", "1c", 0.5, 0.5, 0], ["Co", "2h", 0.5, 0.5, 0.1999], ["Co", "2h", 0.5, 0.5, 0.3978], ["Zn", "1b", 0, 0, 0.5]], "relaxed_in": "r²SCAN", "starting_structure": "a calculated one from the Alexandria database"}, "ground_state": {"method": "r²SCAN", "program": "dft", "energy_above_hull_meV_per_atom": 97, "magnetic_order": "antiferromagnetic", "kind_of_order_is_decided_in_this_method": false}, "notes_on_the_results": {"notes": ["At Co1, a coarser mesh of k-points changes the gradient by 6%.", "By Löwdin's projections, Co1's d orbitals hold 7.86 electrons, and dxy + dx²−y² − (dxz + dyz)/2 − dz² is 0.00, with z along the axis of Vzz; Co2's d orbitals hold 7.86 electrons, and dxy + dx²−y² − (dxz + dyz)/2 − dz² is 0.00, with z along the axis of Vzz; Co3's d orbitals hold 7.98 electrons, and dxy + dx²−y² − (dxz + dyz)/2 − dz² is +0.09, with z along the axis of Vzz. These counts move charge from anions to cations, so they compare only between sites with like neighbours, and to about 0.03 electron. A positive imbalance makes Vzz more positive, but uneven p orbitals, which aren't counted, often outweigh it.", "At Mn1, Mn2 and Zn, a coarser mesh of k-points may change the gradient by up to a quarter, or by 0.04 × 10²¹ V/m² where it is small.", "At Mn1 the asymmetry comes out as 0.00, and 55Mn's coupling and highest NQR line as 0.155 and 0.047 MHz. Only Vzz is given as a value, and it shows only that the gradient is near zero, since in a metal so small a one may be mostly the k-mesh's noise.", "The remaining notes are on the crystal's structure and ground state.", "The magnetic order is undecided, since the lowest states are too close to rank with confidence."]}, "run_times": {"this_property": ["r²SCAN single point with electric field gradients, 2 runs (20 atoms, spin-polarised): 48 s (392 k-points) and 92 s (968 k-points) on 16 vCPUs (AMD EPYC).", "r²SCAN single point (20 atoms, 392 k-points, spin-polarised): 57 s on 16 vCPUs (AMD EPYC).", "Together these used 53 vCPU-minutes."]}}